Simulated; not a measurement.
{"title": "A matched pair for the selective deposition of Mo: MoCp₂H₂, with no inhibitor, on TiN(100) and on Al₂O₃", "precursor": "MoCp₂H₂ [bis(cyclopentadienyl)dihydridomolybdenum]", "co-reactant": "H₂ [hydrogen]", "series": ["Selective deposition: each precursor, with no inhibitor, on two surfaces. The first is bare TiN(100), and the second is amorphous Al₂O₃ with 7.2 OH per nm²"], "method": "Plane-wave PAW DFT, on periodic slabs. Learned potentials quenched any glass and proposed the poses and paths, and r²SCAN+rVV10 refined the lowest, so it gives the structures, bond lengths and charges. The other functionals' energies are single points on those structures, with hybrids only where the slab has a gap. A lower pose or path may exist, and only a few sorts of first reaction were searched.", "known_errors": "Such calculations failed our test of whether they predict a measured selectivity. A kinetic rule, which we fixed beforehand, turned their energies into a call of growth on one surface, on the other, or with no selectivity. It was right for 22 of 50 published cases (44%), where always saying “no selectivity” is right for 25. Of the 25 selective cases it got 6 and had 3 backwards, and it called 9 of the other 25 selective. Where all the functionals agreed it was right for 19 of 38. On 24 further cases it got 11, as does that same guess. This tests the slabs, the energies and that rule together, and says nothing of any one energy's accuracy. The simpler comparisons of rates that are given here weren't tested themselves, and neither they nor the methods' agreement should be read as a forecast of whether or where a film grows. Each surface is one small, ideal patch, which is taken to stay as it is. A rate is that of the most reactive site that was found, however scarce, so a face with few such sites can seem as reactive as one with many. Steps, grain boundaries, dirt, later reactions, the precursor's decomposition in the gas and the growth of nuclei are left out, so a ratio of first steps' rates isn't a film's selectivity. This method's transition states missed our check against measurements: r²SCAN+rVV10 put 18 of 19, mostly of small molecules on silicon and metals, lower against the gas than experiments do, and was off by 0.38 eV on average (76% of their mean size, or 3.7 decades in a rate at 250 °C), and rev-vdW-DF2 by 0.30 eV (59%). A second check judged r²SCAN+rVV10's mean errors by pass marks that we fixed beforehand. Its measurements are mostly of small molecules, and its desorptions mostly of weakly bound ones, near 200 K. The 55 free-energy barriers to desorption from metals were 22% off, mostly too high, which passes, but is no better than guessing one value for all (rev-vdW-DF2 was 30% off, mostly too low, and misses). Without Au and Ag r²SCAN+rVV10's error is 32%, which would miss. The 31 on bare oxides and graphite were 18% off, which passes (rev-vdW-DF2 was 29% off, and misses). The 20 prefactors of desorption were 1.5 decades off, mostly too high, which only just passes, but is no better than guessing one value for all. The 16 free-energy barriers to a first reaction on metals were 26% off, mostly too low, which misses (rev-vdW-DF2 was 26% off, mostly too low, and misses). The 14 free-energy barriers to a layer's decomposition on metals were 51% off, mostly too high, which misses, and is no better than guessing one value for all (rev-vdW-DF2 was 50% off, and misses). The worst was four times too high, in a perfect layer that left its fragments no free site, and 3 more layers gave no value. The 10 chances that a precursor reacts at a collision were 4.2 decades off, too high in 8, which misses, and is no better than guessing one value for all (rev-vdW-DF2 was 4.0 decades off, too high in 8, and misses). About half of those references are our estimates from the dose that saturates a face, whereas the calculation is for its best site. The 12 chances that H₂ or CH₄ reacts at a collision with a metal were 1.6 decades off, too high in 12, which passes (rev-vdW-DF2 was 1.0 decades off, too high in 10, and passes). The 43 full layers' densities were 27% off, which misses. On metals the outcome was right for 42 of 43 molecules that react on heating, and 18 of 27 that leave whole, which misses. Another 5 of its slowest cases hadn't ended. No rate was checked for a precursor of Mo, Ru or Hf, on a native oxide, or for any precursor on a layer. The Al₂O₃ slab isn't in its lowest form. The values here count from the slab as it was prepared, unless they say otherwise.", "definitions": "Energies are electronic ones, in eV, with no zero-point term. A binding energy, a top and a reaction energy count from the surface and the molecule apart, and are negative where they lie lower. A reaction's top is its highest saddle, or what stands in for one, and its products may lie higher still. Its barrier is that top above the whole molecule's bound state, as it's given. No barrier was searched between that state and the gas or a path's start, so the desorption barrier is taken as the binding's size. A reaction's values are those of the site where its path was followed, and its product may lie lower at another. A table of the fastest reaction's rates takes each method's own fastest at each temperature. A star marks what is bound to the surface, and ·H a molecule or ligand that has taken up a hydrogen.", "rates": {"about": "Rates are by transition-state theory, from each named method's energies on r²SCAN+rVV10's structures, with a value for each temperature. The spread is the range of the methods' logarithms. rev-vdW-DF2 and optB88-vdW are close kin, so their agreement shows little. Gases are ideal, with their translation, rigid rotation, symmetry number and spin. Calculated vibrations are r²SCAN+rVV10's harmonic ones, of the whole molecule and of the surface's light atoms that it engages. A small imaginary one counts as real, and any under 50 cm⁻¹ is raised to that. Estimated vibrations come from a rule of ours, which turns a gas's rigid motions into soft vibrations and is fitted to calculated ones, so their prefactors are only typical ones. On 919 calculated states, most of them outside that fit, it misses the free energy's thermal part by 12% on average (about 13-fold in a rate at 280 °C), and by far more with bulky ligands, so it's shifted to match a like calculated state where there is one. Every site is taken to cover 0.2 nm², to match the calculated one, to ignore its neighbours and to trap each molecule that strikes it while it's empty. Desorption follows from that by detailed balance. “At once” marks a constant over kT/h, about 10¹³ s⁻¹, where this theory fails and no spread is given. A reaction's rate is how fast an unreacted site is converted for good, if that were its only reaction. A product can fall back until its by-product leaves, or until a further step uses it up, which is assumed to take a second. Only the time that a site spends unreacted is counted, so a rate can exceed that step's. An H atom that splits off an arriving molecule on a metal is assumed not to return. The rate includes the wait for a molecule, so it can't exceed the collisions, and methods that all reach that limit may still differ on the barrier. Tunnelling, other conformers and a weakly bound molecule's free gliding are left out, so the spread isn't the whole error. These are single steps on an ideal face, and not rates of growth.", "celsius": [150, 250, 350], "pressures_Pa": {"precursor": 10, "co-reactant": 100}}, "surfaces": {"TiN(100)": {"is": "bare TiN(100)", "work_function_eV": {"r²SCAN+rVV10": 2.79}}, "Al₂O₃": {"is": "amorphous Al₂O₃ with 7.2 OH per nm²", "note": "This is one patch of 1.1 nm² of one glass, whose sites differ from each other and from other patches'.", "slab's_band_edges_from_the_vacuum_eV": {"r²SCAN+rVV10": {"highest_filled": -6.72, "lowest_empty": -2.14}, "HSE06-D3(BJ)": {"highest_filled": -7.6, "lowest_empty": -1.92}}}}, "precursor_on_the_clean_surfaces": {"TiN(100)": {"cell": "1.16 nm², 104 atoms before the gas, 3×3 k-points and 510 eV", "doubts": ["Some of these results are doubtful; see the notes after them."], "whole_molecule": {"held_by": "1 bond between its Mo and the face's N, 1 bond between its C and the face's Ti and 2 bonds between its H and the face's Ti", "shortest_distances_Å": {"its Mo to the face's N": 2.15, "its C to the face's Ti": 2.34, "its H to the face's Ti": 1.98}, "its_most_stretched_bond": "Mo–C, by 103%", "bader_charge_of_the_bound_molecule_e": -0.88, "binding_energy_eV": {"r²SCAN+rVV10": -2.17, "rev-vdW-DF2": -1.79, "optB88-vdW": -2.03, "spread": "0.38 eV (18%)"}, "vibrations": "calculated"}, "fastest_reaction_by_r²SCAN+rVV10_at_250_C": {"equation": "MoCp₂H₂ → MoH₂(C₅H₅)* + C₅H₅*", "doubts": ["Some of these results are doubtful; see the notes after them."], "sort": "scission of its Mo–C₅H₅ bond", "lengths_at_its_top_Å": {"Mo–C, parting": 5.2}, "bader_charge_of_the_gas's_atoms_at_its_end_e": -0.97, "barrier_eV": {"r²SCAN+rVV10": 0.09, "rev-vdW-DF2": 0.12, "optB88-vdW": 0.07, "spread": "0.05 eV"}, "reaction_energy_eV": {"r²SCAN+rVV10": -2.32, "rev-vdW-DF2": -1.91, "optB88-vdW": -2.2, "spread": "0.41 eV (18%)"}, "vibrations": "calculated", "log10_prefactor_per_second_at_250_C": 13.2, "notes_on_the_results": {"doubts": ["By r²SCAN+rVV10 at 250 °C its product mostly falls back, so its rate rests on the assumed further step, and would be higher if that is quicker.", "One of its bonds parts where no saddle was located, so its saddle is that of another stage.", "On its path the molecule comes near its periodic image, so the values include that contact."]}}, "log10_rate_of_the_fastest_reaction_per_site_per_second": {"r²SCAN+rVV10": [2.0, 1.8, 1.6], "rev-vdW-DF2": [1.6, 1.4, 1.2], "optB88-vdW": [2.2, 1.9, 1.7], "spread": [0.6, 0.5, 0.5]}, "other_reactions": [{"equation": "MoCp₂H₂ → C₁₀H₁₁Mo* + H*, by C–H scission, with the H going to the face's N", "doubts": ["Some of these results are doubtful; see the notes after them."], "r²SCAN+rVV10": {"reaction_energy_eV": -1.12}, "notes_on_the_results": {"doubts": ["At 250 °C its product mostly falls back.", "On its path the molecule comes near its periodic image, so the values include that contact."]}}], "notes_on_the_results": {"doubts": ["The bound molecule comes within 2.2 Å of its periodic image, so its energy includes that contact.", "The bound molecule has a bond far longer than in the gas (Mo–C, by 103%), so it's only loosely called whole. Its binding, and the barriers that count from it, are those of a molecule that has already opened or partly come apart."]}}, "Al₂O₃": {"cell": "1.11 nm², 111 atoms before the gas, 1×1 k-points and 540 eV", "whole_molecule": {"held_by": "no bond or hydrogen bond, going by distances", "shortest_distances_Å": {"its H to the face's Al": 1.94}, "its_most_stretched_bond": "Mo–C, by 5%", "bader_charge_of_the_bound_molecule_e": 0.03, "binding_energy_eV": {"r²SCAN+rVV10": -1.13, "rev-vdW-DF2": -1.0, "optB88-vdW": -1.26, "HSE06-D3(BJ)": -1.23, "ωB97M-V": -1.23, "spread": "0.26 eV (23%)"}, "vibrations": "calculated", "desorption": {"log10_prefactor_per_second_at_250_C": 17.4, "log10_rate_constant_per_second": {"r²SCAN+rVV10": [5.3, 7.6, 9.2], "rev-vdW-DF2": [6.8, 8.9, 10.2], "optB88-vdW": [3.8, 6.4, 8.1], "HSE06-D3(BJ)": [4.1, 6.6, 8.3], "ωB97M-V": [4.1, 6.7, 8.4], "spread": [3.0, 2.5, 2.1]}}}, "fastest_reaction_by_r²SCAN+rVV10_at_250_C": {"equation": "O–H* + MoCp₂H₂ → O–MoH₂(C₅H₅)* + CpH", "sort": "exchange of its C₅H₅ with the face's O–H", "lengths_at_its_top_Å": {"O–H, parting": 1.31, "H–C, forming": 1.31, "Mo–O, forming": 1.94}, "barrier_eV": {"r²SCAN+rVV10": 1.74, "rev-vdW-DF2": 1.64, "optB88-vdW": 1.58, "HSE06-D3(BJ)": 1.88, "ωB97M-V": 2.16, "spread": "0.58 eV (33%)"}, "reaction_energy_with_the_by_product_in_the_gas_eV": {"r²SCAN+rVV10": 0.65, "rev-vdW-DF2": 0.61, "optB88-vdW": 0.38, "HSE06-D3(BJ)": 0.65, "ωB97M-V": 0.72, "spread": "0.34 eV (52%)"}, "desorption_barrier_of_the_by_product_eV": {"r²SCAN+rVV10": 0.71, "rev-vdW-DF2": 0.63, "optB88-vdW": 0.78, "HSE06-D3(BJ)": 0.62, "ωB97M-V": 0.53, "spread": "0.25 eV (35%)"}, "vibrations": "calculated", "log10_prefactor_per_second_at_250_C": 12.6}, "log10_rate_of_the_fastest_reaction_per_site_per_second": {"r²SCAN+rVV10": [-7.6, -6.3, -5.4], "rev-vdW-DF2": [-8.0, -6.6, -5.7], "optB88-vdW": [-4.7, -3.5, -3.1], "HSE06-D3(BJ)": [-8.5, -6.7, -5.7], "ωB97M-V": [-11.8, -9.4, -8.0], "spread": [7.1, 5.9, 4.9]}, "other_reactions": [{"equation": "MoCp₂H₂ → MoH(C₅H₅)₂* + H*", "r²SCAN+rVV10": {"reaction_energy_eV": 0.74}, "notes_on_the_results": {"doubts": ["At 250 °C its product mostly falls back."]}}, {"equation": "O–H* + MoCp₂H₂ → O–MoH(C₅H₅)₂* + H₂", "r²SCAN+rVV10": {"reaction_energy_with_the_by_product_in_the_gas_eV": -0.11}}]}}, "co_reactant_on_the_clean_surface": {"TiN(100)": {"cell": "1.16 nm², 104 atoms before the gas, 3×3 k-points and 510 eV", "whole_molecule": {"held_by": "no bond or hydrogen bond, going by distances", "shortest_distances_Å": {"its H to the face's Ti": 2.24}, "bader_charge_of_the_bound_molecule_e": -0.02, "binding_energy_eV": {"r²SCAN+rVV10": -0.18, "rev-vdW-DF2": -0.12, "optB88-vdW": -0.13, "spread": "0.06 eV (33%)"}, "vibrations": "calculated", "desorption": {"log10_rate_constant_per_second": {"r²SCAN+rVV10": ["at once", "at once", "at once"], "rev-vdW-DF2": ["at once", "at once", "at once"], "optB88-vdW": ["at once", "at once", "at once"]}}}, "fastest_reaction_by_r²SCAN+rVV10_at_250_C": {"equation": "H₂ → H* + H*, on the face's metal atoms", "doubts": ["Some of these results are doubtful; see the notes after them."], "sort": "scission of its H–H bond on the face's metal atoms", "lengths_at_its_top_Å": {"H–H, parting": 1.4}, "bader_charge_of_the_gas's_atoms_at_its_end_e": -1.01, "barrier_eV": {"r²SCAN+rVV10": 1.18, "rev-vdW-DF2": 1.27, "optB88-vdW": 1.26, "spread": "0.09 eV (8%)"}, "top_eV": {"r²SCAN+rVV10": 1.01, "rev-vdW-DF2": 1.16, "optB88-vdW": 1.13, "spread": "0.15 eV (15%)"}, "reaction_energy_eV": {"r²SCAN+rVV10": 0.34, "rev-vdW-DF2": 0.64, "optB88-vdW": 0.52, "spread": "0.30 eV (88%)"}, "vibrations": "calculated", "log10_prefactor_per_second_at_250_C": 12.2, "notes_on_the_results": {"doubts": ["By r²SCAN+rVV10 at 250 °C its H could return within a second, so its rate holds only if that H is carried off."]}}, "log10_rate_of_the_fastest_reaction_per_site_per_second": {"r²SCAN+rVV10": [-7.3, -5.1, -3.6], "rev-vdW-DF2": [-9.1, -6.6, -4.8], "optB88-vdW": [-8.8, -6.3, -4.6], "spread": [1.8, 1.5, 1.2]}, "other_reactions": [{"equation": "H₂ → H* + H*, with one H going to the face's N", "r²SCAN+rVV10": {"top_eV": 0.68, "reaction_energy_eV": 0.59}, "notes_on_the_results": {"doubts": ["At 250 °C its product mostly falls back."]}}]}}, "co_reactant_on_what_the_precursor_leaves_at_250_C": {"Al₂O₃": {"the_fragment": "It's the product of O–H* + MoCp₂H₂ → O–MoH₂(C₅H₅)* + CpH. The fragment is taken as given. By r²SCAN+rVV10 at 250 °C and 10 Pa it forms at 10^-6.3 s⁻¹ for each site. An atom that is called the face's may be the fragment's.", "cell": "1.11 nm², 123 atoms before the gas, 1×1 k-points and 540 eV", "whole_molecule": {"held_by": "no bond or hydrogen bond, going by distances", "shortest_distances_Å": {"its H to the face's H": 2.42}, "bader_charge_of_the_bound_molecule_e": 0.0, "binding_energy_eV": {"r²SCAN+rVV10": -0.11, "rev-vdW-DF2": -0.1, "optB88-vdW": -0.13, "HSE06-D3(BJ)": -0.13, "ωB97M-V": -0.13, "spread": "0.03 eV (27%)"}, "vibrations": "calculated", "desorption": {"log10_prefactor_per_second_at_250_C": 12.8, "log10_rate_constant_per_second": {"r²SCAN+rVV10": [12.6, 12.7, 12.7], "rev-vdW-DF2": [12.7, 12.7, 12.7], "optB88-vdW": [12.3, 12.4, 12.4], "HSE06-D3(BJ)": [12.4, 12.5, 12.5], "ωB97M-V": [12.4, 12.5, 12.5], "spread": [0.4, 0.3, 0.3]}}}, "fastest_reaction_by_r²SCAN+rVV10_at_250_C": {"equation": "MoH₂(C₅H₅)* + H₂ → MoH₃(C₅H₅)* + H*, with that H on an atom that held the fragment", "doubts": ["Some of these results are doubtful; see the notes after them."], "sort": "scission of its H–H bond across the fragment's bond to the face", "lengths_at_its_top_Å": {"H–H, parting": 1.03, "H–O, forming": 1.25, "Mo–H, forming": 1.9}, "bader_charge_of_the_gas's_atoms_at_its_end_e": 0.21, "barrier_eV": {"r²SCAN+rVV10": 1.08, "rev-vdW-DF2": 1.15, "optB88-vdW": 1.24, "HSE06-D3(BJ)": 1.07, "ωB97M-V": 1.21, "spread": "0.17 eV (16%)"}, "top_eV": {"r²SCAN+rVV10": 0.98, "rev-vdW-DF2": 1.05, "optB88-vdW": 1.1, "HSE06-D3(BJ)": 0.94, "ωB97M-V": 1.08, "spread": "0.16 eV (16%)"}, "reaction_energy_eV": {"r²SCAN+rVV10": 0.43, "rev-vdW-DF2": 0.56, "optB88-vdW": 0.59, "HSE06-D3(BJ)": 0.37, "ωB97M-V": 0.4, "spread": "0.22 eV (51%)"}, "vibrations": "calculated", "log10_prefactor_per_second_at_250_C": 10.3, "notes_on_the_results": {"doubts": ["By r²SCAN+rVV10 at 250 °C its product mostly falls back, so its rate rests on the assumed further step, and would be higher if that is quicker."]}}, "log10_rate_of_the_fastest_reaction_per_site_per_second": {"r²SCAN+rVV10": [-16.6, -15.2, -14.3], "rev-vdW-DF2": [-17.1, -15.7, -14.7], "optB88-vdW": [-17.3, -15.8, -14.8], "HSE06-D3(BJ)": [-15.8, -14.6, -13.8], "ωB97M-V": [-16.2, -14.9, -14.1], "spread": [1.5, 1.2, 1.0]}, "other_reactions": [{"equation": "MoH₂(C₅H₅)* + H₂ → MoH₃* + CpH", "doubts": ["Some of these results are doubtful; see the notes after them."], "r²SCAN+rVV10": {"top_eV": 1.21, "reaction_energy_with_the_by_product_in_the_gas_eV": 3.05, "the_same_with_the_product_settled_to_a_lower_form_which_the_rates_do_not_use_eV": 2.67}, "notes_on_the_results": {"doubts": ["At 250 °C its product mostly falls back.", "Another proposed path, which might be lower, came to nothing in DFT.", "The total spin changes on its way, and that crossing wasn't calculated."]}}]}}, "comparison": {"about": "These are calculated steps on ideal slabs, and no forecast of whether or where a film grows, even where the methods agree. A rule that we built on such steps called 22 of 50 published cases of selective deposition rightly (44%), where always saying “no selectivity” gets 25. What follows comes from the same states as the rates above. The precursor's uptake is how often an empty site gains it for at least a second. Where the bound molecule stays that long, every collision is assumed to count, less any that a calculated saddle before that state turns back. Otherwise it's the collisions times the chance of its likeliest reaction that leaves its central atom there. It has a range where a product can fall back or carry that atom off, or where the whole molecule, if it ignored its neighbours, would fill most sites but leaves within a second, as the further step that uses that state up takes a second or no time. Where r²SCAN+rVV10 has a by-product leave within that second, its calculated exit is the further step, and gives no range.", "log10_of_the_precursor's_uptake_on_TiN(100)_over_that_on_Al₂O₃": {"r²SCAN+rVV10": [11.8, 10.5, 9.5], "rev-vdW-DF2": [12.2, 10.7, "7.6 to 9.8"], "optB88-vdW": ["0.0 to 8.4", 7.7, 7.0], "spread": [12.2, 3.0, 2.8]}, "at_250_C": "By r²SCAN+rVV10, on TiN(100) the precursor binds by 2.2 eV and stays, and is assumed to be taken up at every collision, which is an upper limit, as any barrier on its way in is left out. On TiN(100) its bound state already has a bond far longer than in the gas, and so is partly reacted. On Al₂O₃ the precursor is taken up by reacting (O–H* + MoCp₂H₂ → O–MoH₂(C₅H₅)* + CpH), at about 10^-6 s⁻¹. Its calculated uptake is at least tenfold faster on TiN(100) by all 3 methods."}, "run_times": {"about": "Measured hours of all the calculations that this pair draws on, most of which other records share. A card is a GPU.", "programs": ["dft", "dft", "PET-MAD-S 1.6.0", "simple-dftd3 1.7"], "r²SCAN+rVV10": {"core_hours": 721.53, "card_hours": 0.46}, "rev-vdW-DF2": {"core_hours": 38.95}, "optB88-vdW": {"core_hours": 45.15}, "HSE06-D3(BJ)": {"core_hours": 55.44, "card_hours": 0.01}, "ωB97M-V": {"core_hours": 209.08, "card_hours": 0.01}, "searches, and other runs": {"core_hours": 341.84, "card_hours": 0.21}}}